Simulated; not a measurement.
{"formula": "CaTe2", "space_group": "Pa-3", "property": "point defect", "of": {"defect": "O on Te's site"}, "method": {"name": "HSE06 supercell at one k-point, with the atoms held where r²SCAN+rVV10 left them after a search in PBEsol, and corrected for its size", "program": "VASP 6.6.1, with our DFT code for the band gap and the permittivities, and pydefect 0.10.1 for the correction"}, "notes": ["Charges from +2 to −2 were calculated, in a supercell of 48 atoms whose images lie 13.0 Å apart. There, at one mean-value k-point, away from Γ, VASP relaxed 16 defect structures with PBEsol, and then, with r²SCAN+rVV10, the best at each charge that the defect held. A relaxation stops, often at its first step in the second functional, once it is predicted to gain under 4 meV more in the first or 8 meV in the second, and that gain is counted. One that runs out of steps may have up to 50 meV left. The size correction (after Kumagai and Oba) uses a static permittivity of 8.9.", "An electron that might trap itself beside it wasn't sought. Only the nearest neighbours are listed, so longer bonds may be left out.", "The remaining notes are on the crystal's structure and ground state.", "The gap in r²SCAN+rVV10 is typically 20 to 30% too narrow, by our tests.", "With spin–orbit coupling a gap in r²SCAN+rVV10 is usually too narrow, so it needn't be nearer the real one than the gap without."], "caution": "Some of these results are doubtful; see the notes after them.", "values": {"host_band_gap_eV": 2.59, "stable_charges": [0, -2], "further_charges_may_be_stable": true, "transition_levels": [{"charges": "0/-2", "above_valence_band_eV": 1.4, "below_conduction_band_eV": 1.19}]}, "structure": {"cell": {"a": 7.522}, "sites": [["Ca", "4a", 0, 0, 0], ["Te", "8c", 0.3937, 0.3937, 0.3937]], "relaxed_in": "r²SCAN+rVV10", "starting_structure": "a guess, made by putting other elements into another crystal's structure, and relaxing or resizing it with learned potentials"}, "ground_state": {"method": "r²SCAN+rVV10", "program": "our DFT code", "energy_above_hull_meV_per_atom": 86, "magnetic_order": "none"}, "notes_on_the_results": {"notes": ["VASP then ran HSE06 on three of the defect's structures and on the perfect cell, with the atoms held. Those are the states that were stable in r²SCAN or might become so, and the hybrid hasn't tested any other charge. The valence-band top is the perfect cell's highest level, moved by r²SCAN's step from its k-point to the true top, and the gap of 2.6 eV is HSE06's by our DFT code. These values leave out spin–orbit coupling, which narrows the ground state's gap by 0.12 eV.", "As the Fermi level rises through the gap, the defect's charge goes from 0 to −2. (0/−2) lies 1.40 eV above the valence-band top and 1.19 eV below the conduction-band bottom. It takes more than one electron at once, but there the charge −1 lies 0.08 eV higher, so near that a negative U isn't shown. No positive state was found to be stable in the gap.", "Counting from the valence-band top, the study from r²SCAN+rVV10's energies, in the same gap, has (0/−1) at 1.28 eV; (−1/−2) at 1.30 eV.", "At a charge of 0, it has 1 Te at 2.09 Å and 3 Ca at 2.41 Å, where Te had 1 Te at 2.77 Å and 3 Ca at 3.17 Å, and 3 Ca atoms have moved 0.8 Å towards the defect's site. At a charge of −2, it has 3 Ca at 2.16 Å, where Te had 1 Te at 2.77 Å and 3 Ca at 3.17 Å (of which 1 Te is now 3.45 Å away), and lies 1.1 Å off the site, and 3 Ca atoms have moved 0.9 to 1.0 Å towards the defect's site.", "HSE06 often makes so wide a gap too narrow, by a few tenths of an eV or, in the widest, by over 2 eV, so levels may lie further from one edge or both than is given, and one just inside the true gap may be missed.", "The remaining notes are on the crystal's structure and ground state.", "Another structure of this formula, one built by analogy with a form of BaTe₂, in space group I4/mcm, lies 40 meV per atom below the crystal."], "on_the_method": {"known_error": "This sort of defect wasn't checked systematically, but donors' levels deeper than 0.1 eV were 0.3 eV from measured ones on average, and anion vacancies' 0.5 eV."}}, "run_times": {"this_property": ["Our DFT code, r²SCAN single point, 2 runs (12 atoms): 3 s (3×3×3 k-mesh) and 4 s (5×5×5 k-mesh) on 4 vCPUs (AMD EPYC).", "Our DFT code, r²SCAN single point with band energies, 4 runs (12 atoms): from 5 s (3×3×3 k-mesh, bands at 17 k-points) to 7 s (54 k-points, bands at 4 k-points) on 4 vCPUs, summing to 25 s.", "Our DFT code, HSE06 single point with band energies (12 atoms, 3×3×3 k-mesh, bands at 3 k-points): 71 s on 16 vCPUs (Intel Xeon).", "Our DFT code, r²SCAN DFPT Γ-point phonons, permittivity and Born charges with their ground state (12 atoms, 32 k-points, further k-points of its own for the field's response): 58 s on 16 vCPUs (Intel Xeon).", "pydefect, finite-size charge corrections, 17 runs: 1 to 3 s each on 4 vCPUs (AMD EPYC), summing to 37 s.", "Its runs, timed or not, include those on the perfect crystal, and the semilocal search for the defect's structures."]}}